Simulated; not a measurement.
{"formula": "Ca2InO3F", "space_group": "P4/nmm", "property": "Bader charges", "method": {"name": "r²SCAN, with Bader's analysis of the density", "program": "our DFT code", "known_error": "In our tests on over 100 crystals, our DFT code's and VASP's mean charges of an element differed by 0.01 e in the median, and by about 0.3 e at most, in perchlorates, where our DFT code's match a calculation with all the electrons."}, "notes": ["A Bader charge is not an oxidation state: in a salt it's usually smaller, and in an alloy it also counts how the atoms share the space.", "Our own script averages the atoms' charges, and gives any maximum of the density on a bond between two like atoms of a non-metal or metalloid to those atoms.", "The remaining notes are on the crystal's structure and ground state.", "The gap in r²SCAN is typically 20 to 30% too narrow, by our tests."], "structure": {"origin_choice": 2, "cell": {"a": 4.066, "c": 12.291}, "sites": [["Ca", "2c", 0.25, 0.25, 0.1004], ["Ca", "2c", 0.25, 0.25, 0.3775], ["In", "2c", 0.25, 0.25, 0.7568], ["O", "2c", 0.25, 0.25, 0.9268], ["O", "4f", 0.75, 0.25, 0.2712], ["F", "2c", 0.25, 0.25, 0.5573]], "relaxed_in": "r²SCAN", "starting_structure": "a calculated one from the Open Quantum Materials Database"}, "values": {"mean_charges_e": {"Ca": 1.61, "In": 1.94, "O": -1.43, "F": -0.87}, "mean_basin_volumes_Å3": {"Ca": 13.2, "In": 10.9, "O": 15.7, "F": 17.1}}, "ground_state": {"method": "r²SCAN", "program": "our DFT code", "energy_above_hull_meV_per_atom": 210, "magnetic_order": "none"}, "run_times": {"this_property": ["Our DFT code, r²SCAN single point with Bader charges (14 atoms, 243 k-points): 23 s on 4 vCPUs (Intel Xeon)."]}}